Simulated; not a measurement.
{"formula": "W3TeO12", "space_group": "P1", "property": "spontaneous polarisation and its reversal", "method": {"name": "r²SCAN, by the Berry phase along a path from a relaxed non-polar structure, at 0 K", "program": "The DFT code, with our own scripts for that structure, the path, the branch and the barrier", "known_error": "In our tests on 22 ferroelectric phases, the polarisation at 0 K was typically 28% from the one measured at finite temperature and usually too high, by half or more in all five with barriers under 5 meV per atom. At worst it was 6.6 times the measured one in SrBi₂Ta₂O₉ and 3.5 times in Sn₂P₂S₆, or 1.9 and 2.3 times other published values, which we took up only after seeing those misses. No measurement tests the barrier or the field."}, "notes": ["The polarisation is the change from the reference, a non-polar structure halfway to the reversed crystal, on the one branch that the Berry phase follows over 5 points of a path from there to the crystal, which are interpolated and not relaxed. It is the charge that this route carries, and one that moves other atoms, or turns whole molecules, can give another size or the opposite sign.", "The components add as vectors along the cell's oblique axes, and so aren't projections.", "The reference was relaxed with its symmetry held, and is given with its own axes, origin and order of sites.", "The shifts of the crystal's sites run from the reference to the crystal, and are measured from the mean of the O atoms.", "The reference is the top of the path. Another route could be easier.", "The ideal field comes from the path's steepest slope of the energy against the polarisation, with the whole crystal turning over at once. Real crystals switch at far lower fields, by moving the walls between domains, if they don't break down first.", "Of six far references that were found, DFT was given only the two that a learned potential, PET-OMat, chose after relaxing each itself. No value here is the potential's.", "References were sought only in the crystal's primitive cell. An antipolar order that needs a larger cell wasn't tried, and could lie far lower, even below the crystal.", "The values leave out spin–orbit coupling.", "The remaining notes are on the crystal's structure and ground state.", "The gap in r²SCAN is typically 20 to 30% too narrow, by our tests."], "caution": "Some of these results are doubtful; see the notes after them.", "structure": {"cell": {"a": 5.147, "b": 5.312, "c": 7.391, "alpha": 87.63, "beta": 89.99, "gamma": 89.99}, "sites": [["W", "1a", 0, 0, 0], ["W", "1a", 0.0048, 0.0465, 0.4999], ["W", "1a", 0.4928, 0.5005, 0.0239], ["Te", "1a", 0.4984, 0.5456, 0.5237], ["O", "1a", 0.0888, 0.0458, 0.2665], ["O", "1a", 0.2, 0.3328, 0.9785], ["O", "1a", 0.207, 0.7552, 0.5687], ["O", "1a", 0.2891, 0.2526, 0.5677], ["O", "1a", 0.2993, 0.8332, 0.9754], ["O", "1a", 0.4083, 0.5448, 0.2713], ["O", "1a", 0.5927, 0.5396, 0.7735], ["O", "1a", 0.7047, 0.2388, 0.066], ["O", "1a", 0.7095, 0.8349, 0.4736], ["O", "1a", 0.7893, 0.3345, 0.4745], ["O", "1a", 0.7969, 0.7386, 0.0647], ["O", "1a", 0.9082, 0.0383, 0.768]], "relaxed_in": "r²SCAN", "starting_structure": "a calculated one from the Materials Project"}, "values": {"spontaneous_polarisation_μC_per_cm2": 37.5, "switching_barrier_upper_bound_meV_per_atom": 14.7, "polar_well_depth_upper_bound_meV_per_atom": 14.7, "ideal_switching_field_upper_bound_MV_per_cm": 7.8, "its_components_along_the_axes_μC_per_cm2": {"a": -0.7, "b": -30.1, "c": -21.2}, "quanta_between_branches_μC_per_cm2": {"a": 40.8, "b": 42.1, "c": 58.6}, "shifts_along_the_polarisation_Å": {"W1": 0.27, "W2": 0.07, "W3": 0.16, "Te": -0.03, "O1": 0.0, "O2": 0.0, "O3": -0.03, "O4": -0.02, "O5": 0.01, "O6": -0.02, "O7": 0.0, "O8": 0.03, "O9": 0.0, "O10": -0.01, "O11": 0.04, "O12": 0.02}, "reference_band_gap_eV": 1.61, "reference_energy_above_the_crystal_meV_per_atom": 14.7, "reference_structure": {"space_group": "P-1", "cell": {"a": 5.144, "b": 5.294, "c": 7.371, "alpha": 87.87, "beta": 89.98, "gamma": 89.98}, "sites": [["W", "1a", 0, 0, 0], ["W", "1b", 0, 0, 0.5], ["W", "1e", 0.5, 0.5, 0], ["Te", "1h", 0.5, 0.5, 0.5], ["O", "2i", 0.0855, 0.9994, 0.7497], ["O", "2i", 0.2064, 0.2929, 0.452], ["O", "2i", 0.2086, 0.7079, 0.0429], ["O", "2i", 0.2914, 0.2083, 0.0422], ["O", "2i", 0.2937, 0.7937, 0.4524], ["O", "2i", 0.4052, 0.5005, 0.7501]]}}, "ground_state": {"method": "r²SCAN", "program": "dft", "energy_above_hull_meV_per_atom": 15, "magnetic_order": "none"}, "notes_on_the_results": {"notes": ["The path has a gap at every point that was calculated.", "The search went on to far references, which take a large shear, or a shift of over 1.2 Å for some atom or 0.56 Å as a root mean square. Their paths' values are printed only for comparison, since a real crystal may well not switch by so long a route.", "A far one, in space group P-1, lies 188 meV per atom above the crystal. Its unrelaxed path's barrier is 1539 meV per atom, and it carries 157 μC/cm².", "A far one, in space group P-1, lies 14.7 meV per atom above the crystal. Its unrelaxed path's barrier is 1811 meV per atom, and it carries 286 μC/cm²."]}, "run_times": {"this_property": ["r²SCAN relaxation, 4 runs (16 atoms, 54 k-points): from 6 s (2 steps) to 23 s (17 steps) on 16 vCPUs (Intel Xeon), summing to 69 s.", "r²SCAN single point, 3 runs (16 atoms): from 7 s (192 k-points) to 12 s (196 k-points) on 16 vCPUs, summing to 29 s.", "r²SCAN single point with band energies, 5 runs (16 atoms, 54 k-points): from 5 s (bands at 37 k-points) to 25 s (bands at 133 k-points) on 16 vCPUs, summing to 65 s.", "r²SCAN single point with band energies, 3 runs (16 atoms, 54 k-points): from 11 s (bands at 7 k-points) to 26 s (bands at 15 k-points) on 4 vCPUs (Intel Xeon), summing to 50 s.", "r²SCAN single point with Berry-phase polarisation, 34 runs (16 atoms, 245 k-points): 12 to 75 s each on 16 vCPUs, summing to 16 min.", "The learned potential PET-OMat, screening of polarisation-switching paths (16 atoms, 6 paths): 43 s on 4 vCPUs (AMD EPYC).", "Together these used 5.0 vCPU-hours."]}}